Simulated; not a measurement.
{"formula": "Y2TiSnO7", "space_group": "Imma", "property": "phonon spectrum", "method": {"name": "harmonic phonons by finite displacements in r²SCAN", "program": "Our DFT code for the forces and phonopy 4.13 for the dynamical matrices, with our own scripts for the force constants, their interpolation and the sums", "known_error": "In our tests of r²SCAN, 11 of 136 crystals with a measured structure had an imaginary mode, and in 7 crystals whose lowest mode was at 20i to 73i cm⁻¹, VASP's lay within 9 cm⁻¹ of it. Those tests had phonopy's usual interpolation, and not this one, which hasn't been tested against measurement. It's least sure for the softest sound waves, which it can make too stiff or too soft, above all in layers, chains or molecules."}, "notes": ["The force constants are from frozen waves at 5 distinct wavevectors, on a superlattice that is at least 14 Å across.", "The LO–TO splitting is from Born charges and ε∞ found by perturbation theory in our DFT code with r²SCAN.", "The zone's boundary is listed only where a wave doubles the cell.", "A negative frequency is an imaginary one.", "Wavevectors q are in the reciprocal axes of the conventional cell.", "The values leave out spin–orbit coupling.", "The remaining notes are on the crystal's structure and ground state.", "In a wide-gap oxide of Ti, V, Nb, Ta, Mo or W, the gap in r²SCAN is typically 0 to 15% below the measured edge of absorption, by our tests."], "caution": "Some of these results are doubtful; see the notes after them.", "values": {"has_imaginary_modes": true, "most_imaginary_frequency_cm-1": -86, "most_imaginary_at": "Γ", "highest_frequency_cm-1": 803, "optical_frequencies_at_gamma_cm-1": [-86, -53, 28, 57, 91, 100, 110, 121, 133, 136, 140, 141, 169, 173, 194, 203, 213, 216, 217, 228, 246, 257, 266, 274, 280, 284, 291, 298, 314, 315, 322, 332, 340, 351, 359, 362, 387, 389, 416, 418, 427, 428, 433, 435, 446, 448, 462, 504, 524, 539, 544, 546, 549, 560, 562, 579, 585, 645, 663, 692, 747, 762, 785], "frequencies_at_zone_boundary_cm-1": {"q = (0, 0, 1)": [-82, -50, 71, 86, 93, 95, 104, 108, 114, 150, 153, 158, 166, 167, 177, 177, 180, 194, 198, 204, 205, 219, 240, 241, 249, 272, 274, 275, 282, 283, 293, 305, 329, 332, 347, 348, 365, 368, 371, 384, 394, 396, 398, 399, 399, 422, 434, 448, 450, 466, 475, 535, 558, 562, 565, 572, 584, 587, 592, 612, 642, 692, 733, 741, 765, 801], "q = (1/2, 0, 1/2)": [-82, 3, 43, 78, 88, 101, 102, 107, 112, 128, 142, 143, 165, 170, 178, 178, 188, 189, 197, 205, 209, 221, 222, 223, 259, 267, 270, 270, 294, 311, 311, 314, 323, 324, 331, 354, 364, 366, 371, 383, 395, 399, 407, 410, 428, 436, 438, 448, 450, 458, 484, 540, 545, 548, 553, 566, 581, 582, 627, 632, 647, 656, 695, 765, 771, 793], "q = (0, 1/2, 1/2)": [-48, 44, 67, 75, 99, 104, 109, 121, 130, 135, 146, 153, 153, 154, 154, 188, 190, 191, 201, 215, 220, 221, 231, 249, 250, 270, 272, 283, 299, 305, 306, 308, 323, 332, 332, 341, 367, 369, 371, 393, 394, 395, 399, 411, 418, 427, 441, 450, 450, 458, 520, 542, 553, 556, 557, 569, 570, 575, 584, 637, 659, 690, 692, 753, 778, 790], "q = (1/2, 1/2, 0)": [-16, -16, 85, 85, 103, 103, 114, 114, 140, 140, 161, 161, 170, 170, 177, 177, 183, 183, 199, 199, 223, 223, 236, 236, 271, 271, 278, 278, 304, 304, 313, 313, 322, 322, 341, 341, 359, 359, 372, 372, 390, 390, 400, 400, 431, 431, 438, 438, 451, 451, 522, 522, 544, 544, 573, 573, 578, 578, 630, 630, 652, 652, 736, 736, 785, 785]}, "dispersion_cm-1": {"(ζ, 0, 0)": {"ζ = 0": [-86, -50, 0, 0, 0, 28, 57, 100, 104, 110, 121, 136, 140, 141, 164, 173, 190, 194, 203, 213, 217, 228, 246, 247, 257, 266, 274, 280, 291, 291, 314, 315, 318, 322, 332, 340, 351, 359, 362, 389, 416, 418, 427, 428, 433, 435, 446, 447, 462, 504, 524, 533, 539, 544, 546, 549, 560, 562, 579, 645, 663, 688, 722, 747, 762, 785], "ζ = 1/2*": [-76, 20, 52, 82, 85, 89, 102, 112, 121, 128, 153, 157, 157, 162, 175, 176, 184, 190, 192, 196, 207, 229, 229, 231, 248, 252, 274, 289, 296, 300, 313, 315, 318, 332, 344, 353, 357, 365, 366, 370, 401, 409, 410, 410, 422, 427, 434, 449, 460, 463, 484, 540, 541, 551, 554, 572, 575, 575, 635, 641, 642, 643, 714, 749, 774, 794], "ζ = 1": [-82, -50, 71, 86, 93, 95, 104, 108, 114, 150, 153, 158, 166, 167, 177, 177, 180, 194, 198, 204, 205, 219, 240, 241, 249, 272, 274, 275, 282, 283, 293, 305, 329, 332, 347, 348, 365, 368, 371, 384, 394, 396, 398, 399, 399, 422, 434, 448, 450, 466, 475, 535, 558, 562, 565, 572, 584, 587, 592, 612, 642, 692, 733, 741, 765, 801]}, "(0, ζ, 0)": {"ζ = 0": [-53, 0, 0, 0, 28, 57, 89, 91, 104, 110, 121, 133, 140, 141, 145, 169, 173, 194, 203, 216, 217, 228, 247, 257, 261, 266, 274, 280, 284, 298, 313, 314, 317, 322, 332, 340, 351, 359, 387, 389, 414, 418, 427, 428, 433, 435, 446, 448, 462, 499, 504, 539, 544, 546, 549, 560, 562, 579, 585, 634, 663, 692, 709, 747, 762, 785], "ζ = 1/2*": [-48, 30, 71, 73, 107, 111, 112, 114, 136, 140, 144, 145, 146, 149, 155, 188, 192, 195, 195, 205, 227, 232, 235, 248, 253, 260, 276, 294, 297, 297, 302, 307, 320, 331, 335, 340, 364, 367, 380, 383, 392, 398, 408, 410, 421, 426, 433, 451, 451, 458, 520, 538, 552, 555, 560, 565, 574, 579, 583, 628, 659, 691, 706, 754, 771, 795], "ζ = 1": [-82, -50, 71, 86, 93, 95, 104, 108, 114, 150, 153, 158, 166, 167, 177, 177, 180, 194, 198, 204, 205, 219, 240, 241, 249, 272, 274, 275, 282, 283, 293, 305, 329, 332, 347, 348, 365, 368, 371, 384, 394, 396, 398, 399, 399, 422, 434, 448, 450, 466, 475, 535, 558, 562, 565, 572, 584, 587, 592, 612, 642, 692, 733, 741, 765, 801]}, "(0, 0, ζ)": {"ζ = 0": [-86, -53, 0, 0, 0, 57, 91, 91, 100, 110, 121, 133, 136, 141, 146, 169, 173, 195, 203, 213, 216, 228, 247, 251, 266, 272, 274, 280, 284, 291, 298, 314, 315, 325, 332, 340, 359, 362, 368, 387, 416, 418, 423, 427, 433, 435, 436, 448, 460, 504, 524, 538, 539, 544, 546, 549, 560, 562, 585, 645, 663, 692, 715, 747, 762, 785], "ζ = 1/2*": [-83, -49, 61, 64, 71, 97, 97, 110, 111, 118, 144, 146, 156, 158, 158, 166, 167, 192, 199, 200, 211, 211, 236, 248, 263, 266, 284, 285, 286, 296, 301, 312, 319, 322, 349, 351, 352, 359, 362, 374, 409, 413, 415, 417, 422, 431, 438, 448, 448, 476, 490, 537, 554, 556, 558, 562, 569, 570, 590, 630, 653, 692, 719, 756, 756, 794], "ζ = 1": [-82, -50, 71, 86, 93, 95, 104, 108, 114, 150, 153, 158, 166, 167, 177, 177, 180, 194, 198, 204, 205, 219, 240, 241, 249, 272, 274, 275, 282, 283, 293, 305, 329, 332, 347, 348, 365, 368, 371, 384, 394, 396, 398, 399, 399, 422, 434, 448, 450, 466, 475, 535, 558, 562, 565, 572, 584, 587, 592, 612, 642, 692, 733, 741, 765, 801]}}, "density_of_states": {"bin_width_cm-1": 50, "percent_of_modes": [1, 4, 10, 11, 9, 8, 9, 9, 10, 3, 4, 8, 3, 3, 2, 4, 0], "percent_imaginary": 1.9}, "mean_frequency_cm-1": null, "zero_point_energy_meV_per_atom": null, "vibrational_entropy_J_per_K_mol_atoms": null, "isochoric_heat_capacity_J_per_K_mol_atoms": null}, "structure": {"cell": {"a": 7.226, "b": 7.263, "c": 10.255}, "sites": [["Y", "4a", 0, 0, 0], ["Y", "4c", 0.25, 0.25, 0.25], ["Ti", "4b", 0, 0, 0.5], ["Sn", "4d", 0.25, 0.25, 0.75], ["O", "4e", 0, 0.25, 0.1265], ["O", "4e", 0, 0.25, 0.4303], ["O", "4e", 0, 0.25, 0.8435], ["O", "16j", 0.2039, 0.0354, 0.6246]], "relaxed_in": "r²SCAN", "starting_structure": "a calculated one from the Materials Project"}, "ground_state": {"method": "r²SCAN", "program": "our DFT code", "energy_above_hull_meV_per_atom": 10, "magnetic_order": "none"}, "notes_on_the_results": {"notes": ["For the interpolation, each force constant, apart from the dipoles' part, which is summed by Ewald's method, is shared among its pair's periodic images, with weights that fall as the seventh power of their distance, and the shares are then adjusted to meet Born and Huang's conditions of rotational invariance and zero stress. That leaves the modes at the superlattice's own wavevectors as they were calculated.", "There are imaginary modes at 5 of the 5 wavevectors that were calculated. The lowest calculated mode is 86i cm⁻¹ at Γ. It has 89% of its kinetic energy on Ti, and moves the atoms mostly along b. Ti moves furthest. So the crystal would distort at 0 K, unless zero-point motion prevents it. Heat can make such a structure stable, which harmonic phonons can't show.", "The optical frequencies at Γ are without the shift of the longitudinal modes, which takes none above the highest.", "The sums over the modes don't count as values, since they need every mode to be real. With every imaginary mode, which is 1.9% of all, taken as a real one of the same size, the sums over the zone give a mean frequency of 347 cm⁻¹, a zero-point energy of 64.6 meV per atom, and at 298 K an entropy of 20.5 and a heat capacity of 19.3 J/(K·mol of atoms).", "The dispersion's lines are in the reciprocal axes of the conventional cell, and run from Γ up to the wave that doubles the primitive cell. A point with * is interpolated, which is least sure for the lowest branches, and can make a real mode imaginary, or an imaginary one real. At ζ = 0 the longitudinal modes have their shift for that direction."]}, "run_times": {"this_property": ["Our DFT code, r²SCAN single point (22 atoms, 4×4×4 k-mesh): 19 s on 4 vCPUs (AMD EPYC).", "Our DFT code, r²SCAN single point, 93 runs: from 10 s (22 atoms, 4×4×4 k-mesh) to 31 s (44 atoms, 32 k-points) on 16 vCPUs (AMD EPYC), summing to 29 min.", "Our DFT code, r²SCAN DFPT permittivity and Born charges with their ground state (22 atoms, 48 k-points, further k-points of its own for the field's response): 25 s on 16 vCPUs (AMD EPYC).", "phonopy, phonon spectrum and thermal properties from given force constants (22 atoms): 8 s on 4 vCPUs (AMD EPYC).", "phonopy, phonon spectrum and thermal properties from given force constants (22 atoms): 54 s on 1 vCPU (Intel Xeon).", "phonopy, phonon density of states from given force constants (22 atoms): 19 s on 1 vCPU (Intel Xeon).", "phonopy, phonon dispersion from given force constants (22 atoms): 1 s on 1 vCPU (Intel Xeon).", "Together these used 7.9 vCPU-hours."]}}